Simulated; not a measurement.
{"title": "On CuI(110), one Cu atom takes 2 py", "sort": "ligand addition", "process": "A model of a step in thermal atomic layer etching. Materials and reagents are varied systematically, so this pair needn't be a known or workable etch.", "surface": "CuI(110). The reacting atom is one of the top Cu atoms, chosen for its low coordination. It starts with 3 I as neighbours, of which no I is terminal.", "notation": "Each energy is that of its equation's right side less the left, so it's negative where energy is released. What isn't in square brackets is a gas. py is pyridine.", "series": [{"series": "On chlorides, heavier halides and chlorinated surfaces, a metal atom takes 2 py", "what_changes": "the surface", "here": "CuI(110)"}, {"series": "On the (110) face of a copper(I) halide, a metal atom takes 2 py", "what_changes": "the compound", "here": "CuI"}, {"series": "On CuI(110), one Cu atom takes 2 of a neutral base", "what_changes": "the ligand", "here": "py"}, {"series": "On CuI(110), one Cu atom takes one py after another", "what_changes": "their number", "here": 2}], "method": {"slab": "The slab was cut from the crystal, at r²SCAN+rVV10's lattice, as a stoichiometric and nonpolar one whose ending the learned potential PET-MAD chose. Both its sides were relaxed in r²SCAN+rVV10 before its lowest atoms were held. For this record DFT relaxed all but the 12 held atoms of the slab's 48 (Cu₂₄I₂₄), in a periodic cell of 12.68 by 12.68 Å at 71° (1.52 nm²) that is 27.5 Å high.", "dft": "Plane-wave PAW DFT in our DFT code, with a cutoff of 570 eV (around which the plane waves fade out), a 2×2 mesh of k-points shifted from Γ by 0.5 and 0.5 of a step, Gaussian smearing of 0.02 eV and a dipole correction. Each gas is one molecule in a box, at the same cutoff. Structures were converged on r²SCAN+rVV10's own forces, to 0.03 eV/Å unless a doubt says otherwise, by our optimiser, in which a learned potential only chooses the next point. Each energy is then a single point with a search for lower electronic states, magnetic ones included. The values in HSE06-D3(BJ), rev-vdW-DF2, RPBE and ωB97M-V are such single points on r²SCAN+rVV10's structures, and not those methods' own minima or saddles. RPBE has no dispersion term, so can put a state that dispersion binds, as it does a large adsorbed molecule, far too high.", "search": "Each changed surface was searched with the potential PET-MAD-S 1.6, learned from r²SCAN without spin, with D3(BJ) added, in 144 to 624 relaxations from random starts, short hot dynamics, ligands placed anew and hops of anions. Only forms in which every ligand is whole and bonded to the reacting atom, and no other metal atom has moved by over 1.6 Å, were counted. Those counts include a deeper search, from new starts and with more moves of anions, for the surface with 2 py on its Cu atom and the surface without its Cu atom and 1 I. The vacancy was also searched without the limit on moves. Molecules' shapes and spins were searched with the learned potential OrbMol-v2. DFT relaxed the lowest one or few of each, and its own lowest is given. A lower form may exist.", "crystal": "The bulk crystal is CuI in the space group F-43m, relaxed in r²SCAN+rVV10, with a 6×6×6 mesh of k-points."}, "known_errors": ["This sort of step hasn't been checked against measurements on surfaces.", "A search with twice the effort and another seed led DFT to a form of one of the changed surfaces over 0.1 eV lower in 11 of 46 repeated cases (by up to 1.33 eV). Those repeats were made without any deeper search. On halides, slabs with 1.5 to 2.1 times the atoms changed 12 cases' energies by 0.076 eV on average (2.1% of their mean size), and by at most 0.22. VASP, on the same structures and where it found the same total moments, changed 26 cases' energies by 0.035 eV on average (1.3% of their mean size), and by at most 0.18. A finer k-mesh changed 24 cases' energies by 0.007 eV on average (0.2% of their mean size), and by at most 0.08.", "With two or more ligands on the atom, one search alone can miss a far lower form. ", "Molecules and crystals passed our check of the changes between like cases, against measured or tabulated enthalpies, which include the vibrations that these energies lack. r²SCAN+rVV10's mean errors, with their shares of the enthalpies' mean size, were 0.17 eV (5%) for 19 sublimations of halides, 0.10 eV (9%) for 13 gaseous dimers and adducts, 0.31 eV (33%) for 9 gas reactions that each exchange two to four F for Cl (half of it from InF₃ alone) and 0.33 eV (35%) for 4 reactions that form gaseous acetylacetonates. In the first two groups its values mostly lie above the enthalpies. On r²SCAN+rVV10's structures the four shares were 4, 8, 50 and 52% in HSE06-D3(BJ); 11, 10, 39 and 46% in rev-vdW-DF2; 43, 42, 41 and 53% in RPBE; 4, 5, 35 and 24% in ωB97M-V.", "Energies are electronic ones, extrapolated to no smearing, with no zero-point, thermal or entropy terms and no spin–orbit coupling. They hold for this slab and coverage, and the slab's size wasn't varied for this case.", "These are differences between minima. No barrier was calculated, nor any decomposition of the ligands, and each gas is the one written molecule, though some would condense or form larger ones."], "doubts": ["Some of these results are doubtful; see the notes after them."], "values": [{"quantity": "energy to take up the last ligand", "definition": "[the surface with 1 py on its Cu atom] + pyridine → [the surface with 2 py on its Cu atom]", "eV": {"r²SCAN+rVV10": -0.7, "HSE06-D3(BJ)": -0.51, "rev-vdW-DF2": -0.59, "RPBE": 0.12, "ωB97M-V": -0.51}, "agreement": "The 4 methods with dispersion agree on the sign, and span 0.19 eV, or 27% of r²SCAN+rVV10's value. RPBE, without dispersion, has the opposite sign to r²SCAN+rVV10."}, {"quantity": "energy for the atom to leave with its ligands", "definition": "[the surface with 2 py on its Cu atom] → [the surface without its Cu atom and 1 I] + CuI(py)₂", "eV": {"r²SCAN+rVV10": 2.8, "HSE06-D3(BJ)": 3.64, "rev-vdW-DF2": 2.36, "RPBE": 0.15, "ωB97M-V": 3.18}, "agreement": "The 4 methods with dispersion agree on the sign, and span 1.28 eV, or 46% of r²SCAN+rVV10's value. RPBE, without dispersion, has the same sign as r²SCAN+rVV10."}, {"quantity": "energy for the atom to leave as its plain halide", "definition": "[the starting surface] → [the surface without its Cu atom and 1 I] + CuI", "eV": {"r²SCAN+rVV10": 3.74, "HSE06-D3(BJ)": 4.42, "rev-vdW-DF2": 3.17, "RPBE": 1.77, "ωB97M-V": 3.94}, "agreement": "The 4 methods with dispersion agree on the sign, and span 1.25 eV, or 33% of r²SCAN+rVV10's value. RPBE, without dispersion, has the same sign as r²SCAN+rVV10."}, {"quantity": "energy of the whole removal from this site", "definition": "[the starting surface] + 2 pyridine → [the surface without its Cu atom and 1 I] + CuI(py)₂", "eV": {"r²SCAN+rVV10": 1.04, "HSE06-D3(BJ)": 2.12, "rev-vdW-DF2": 0.83, "RPBE": 0.08, "ωB97M-V": 1.73}, "agreement": "The 4 methods with dispersion agree on the sign, and span 1.29 eV, or 124% of r²SCAN+rVV10's value. RPBE, without dispersion, has the same sign as r²SCAN+rVV10."}, {"quantity": "energy of the vacancy's healing", "definition": "[the surface without its Cu atom and 1 I] → [the surface without its Cu atom and 1 I, with its other metal atoms free to change sites]", "eV": {"HSE06-D3(BJ)": -0.4, "rev-vdW-DF2": -0.82, "RPBE": -0.42, "ωB97M-V": -0.46}}, {"quantity": "energy of the whole removal from the bulk crystal", "definition": "[one Cu atom's share of the bulk crystal] + 2 pyridine → CuI(py)₂", "eV": {"r²SCAN+rVV10": 0.01, "HSE06-D3(BJ)": 0.52, "rev-vdW-DF2": -0.05, "RPBE": -0.27, "ωB97M-V": 0.25}, "agreement": "The 4 methods with dispersion disagree on the sign, and span 0.57 eV."}], "notes": ["In the search for the surface with 2 py on its Cu atom, the learned potential met a form 0.18 eV below its own lowest, in which a ligand was no longer bonded to the reacting atom, and which DFT didn't calculate. That form was passed over, so the state may be metastable.", "With 2 py, the Cu atom has moved 4.9 Å from its site, and is already partly removed.", "The energies of leaving and removal are to the vacancy at the atom's own site. Adding the energy of healing gives them once its neighbours have moved."], "states": {"about": "All of these are r²SCAN+rVV10's, unless a key names another method. An atom's number is its place in the cell, and a bonded neighbour is any atom within about 1.3 times the sum of the covalent radii. A slab's gap and edges are those of the whole thin slab at its k-points, surface states and underside included, so they aren't the material's own. Those points omit Γ, so they can overstate even the slab's gap, and serve only to compare states. Where a molecule has no bound empty level, its LUMO is a state of its box. The dipole is the whole cell's, and is positive where its positive end is on top. Numbers differ from state to state. Positions are those of the reacting atom, its ligands and their bonded neighbours, or of the atoms around a vacancy, with the vacuum along +z.", "each": [{"state": "the starting surface", "formula": "Cu₂₄I₂₄", "bonded_neighbours_Å": {"Cu16": "I42 2.52, I38 2.52, I35 2.53"}, "bonds_that_tie_it_to_the_surface_Å": {"Cu16": [2.52, 2.52, 2.53]}, "bader_charges_e": {"Cu16": 0.36}, "gap_eV": {"r²SCAN+rVV10": 2.58, "HSE06-D3(BJ)": 3.56}, "band_edges_from_the_vacuum_eV": {"r²SCAN+rVV10": {"highest_filled": -5.01, "lowest_empty": -2.44}, "HSE06-D3(BJ)": {"highest_filled": -5.78, "lowest_empty": -2.23}}, "dipole_e_Å": 0.01, "positions_Å": "Cu16 4.21 -0.46 11.79; I35 4.22 1.65 10.40; I38 6.33 -1.45 12.74; I42 2.10 -1.45 12.74"}, {"state": "the surface with 1 py on its Cu atom", "formula": "Cu₂₄C₅H₅NI₂₄", "other_starts_relaxed_by_dft_lie_higher_by_eV": [0.0, 0.24], "bonded_neighbours_Å": {"Cu16": "N49 1.98, I42 2.61, I35 2.61, I38 2.61"}, "bonds_that_tie_it_to_the_surface_Å": {"Cu16": [2.61, 2.61, 2.61]}, "ligands'_bonds_to_metal_atoms_Å": ["py: N49–Cu16 1.98"], "rise_from_its_starting_place_Å": 0.79, "bader_charges_e": {"Cu16": 0.47, "N49": -1.3, "sum over the ligands": 0.05}, "gap_eV": {"r²SCAN+rVV10": 2.11, "HSE06-D3(BJ)": 3.2}, "dipole_e_Å": 0.64}, {"state": "the surface with 2 py on its Cu atom", "formula": "Cu₂₄C₁₀H₁₀N₂I₂₄", "other_starts_relaxed_by_dft_lie_higher_by_eV": [0.05, 0.05, 0.05, 0.09], "bonded_neighbours_Å": {"Cu16": "N60 1.96, N49 1.97, I38 2.65, I39 2.81"}, "bonds_that_tie_it_to_the_surface_Å": {"Cu16": [2.65, 2.81]}, "ligands'_bonds_to_metal_atoms_Å": ["py: N49–Cu16 1.97", "py: N60–Cu16 1.96"], "rise_from_its_starting_place_Å": 2.23, "bader_charges_e": {"Cu16": 0.57, "N49": -1.29, "N60": -1.29, "sum over the ligands": 0.07}, "gap_eV": {"r²SCAN+rVV10": 1.66, "HSE06-D3(BJ)": 2.73}, "band_edges_from_the_vacuum_eV": {"r²SCAN+rVV10": {"highest_filled": -3.8, "lowest_empty": -2.14}, "HSE06-D3(BJ)": {"highest_filled": -4.5, "lowest_empty": -1.77}}, "dipole_e_Å": 1.07, "positions_Å": "Cu16 8.47 -1.47 14.02; I38 6.24 -1.29 12.60; I39 10.73 -1.40 12.35; N49 8.85 0.22 14.96; C50 8.06 1.30 14.87; C51 8.40 2.52 15.43; C52 9.61 2.65 16.09; C53 10.44 1.54 16.18; C54 10.02 0.35 15.61; H55 7.13 1.17 14.32; H56 7.73 3.36 15.31; H57 9.90 3.59 16.52; H58 11.39 1.58 16.69; H59 10.65 -0.54 15.65; N60 8.56 -3.30 14.73; C61 7.44 -3.98 15.00; C62 7.45 -5.24 15.56; C63 8.66 -5.84 15.86; C64 9.83 -5.14 15.58; C65 9.74 -3.88 15.01; H66 6.51 -3.49 14.73; H67 6.51 -5.75 15.74; H68 8.70 -6.84 16.28; H69 10.80 -5.57 15.77; H70 10.63 -3.32 14.75"}, {"state": "pyridine", "formula": "C₅H₅N", "bader_charges_e": {"N1": -1.24}}, {"state": "the surface without its Cu atom and 1 I", "formula": "Cu₂₃I₂₃", "bonded_neighbours_Å": {"I40": "Cu23 2.47, Cu20 2.51", "I36": "Cu21 2.45, Cu11 2.51", "Cu15": "I43 2.51, I28 2.51, I29 2.52", "Cu21": "I36 2.45, I37 2.48", "I33": "Cu17 2.53, Cu2 2.56, Cu8 2.58", "Cu16": "I38 2.52, I30 2.53, I32 2.54", "Cu17": "I33 2.53, I39 2.55, I25 2.56", "Cu2": "I45 2.55, I33 2.56, I24 2.67, I29 2.69"}, "gap_eV": {"r²SCAN+rVV10": 1.85, "HSE06-D3(BJ)": 2.79}, "dipole_e_Å": -0.33, "positions_Å": "Cu2 8.48 0.34 8.25; Cu15 4.23 -0.35 7.65; Cu16 1.41 3.63 10.55; Cu17 7.30 3.72 10.51; Cu21 8.50 -1.51 11.91; I33 8.38 1.44 10.55; I36 6.22 -1.36 12.77; I40 2.30 -1.13 12.64"}, {"state": "CuI(py)₂", "formula": "CuC₁₀H₁₀N₂I", "bonded_neighbours_Å": {"Cu1": "N3 1.94, N14 1.94, I2 2.48"}, "bader_charges_e": {"Cu1": 0.57, "I2": -0.64, "N3": -1.28, "N14": -1.28}, "homo_lumo_gap_eV": {"r²SCAN+rVV10": 1.69, "HSE06-D3(BJ)": 2.67}, "positions_Å": "Cu1 8.15 7.84 11.64; I2 6.23 6.27 11.78; N3 8.51 8.60 9.89; C4 9.74 8.95 9.48; C5 9.99 9.49 8.23; C6 8.92 9.69 7.36; C7 7.65 9.33 7.78; C8 7.48 8.78 9.04; H9 10.54 8.79 10.19; H10 11.00 9.75 7.94; H11 9.08 10.11 6.37; H12 6.79 9.46 7.14; H13 6.52 8.45 9.40; N14 9.12 8.17 13.28; C15 9.76 9.32 13.54; C16 10.44 9.55 14.72; C17 10.49 8.55 15.68; C18 9.84 7.35 15.42; C19 9.16 7.20 14.22; H20 9.70 10.08 12.77; H21 10.93 10.51 14.88; H22 11.02 8.69 16.61; H23 9.84 6.54 16.13; H24 8.60 6.30 13.98"}, {"state": "CuI", "formula": "CuI", "bonded_neighbours_Å": {"Cu1": "I2 2.32"}, "bader_charges_e": {"Cu1": 0.34, "I2": -0.34}}, {"state": "the surface without its Cu atom and 1 I, with its other metal atoms free to change sites", "formula": "Cu₂₃I₂₃", "other_starts_relaxed_by_dft_lie_higher_by_eV": [0.08, 0.12], "bonded_neighbours_Å": {"I34": "Cu16 2.56, Cu17 2.57, Cu15 2.60", "I40": "Cu20 2.50, Cu23 2.51", "Cu11": "I30 2.54, I32 2.55, I28 2.56", "Cu17": "I26 2.56, I34 2.57, I39 2.59", "Cu16": "I34 2.56, I33 2.57, I38 2.59", "Cu15": "I34 2.60, I43 2.65, I26 2.94, I33 2.95", "Cu5": "I46 2.56, I28 2.57, I27 2.61", "Cu12": "I37 2.53, I24 2.55, I35 2.67"}, "gap_eV": {"r²SCAN+rVV10": 1.45, "HSE06-D3(BJ)": 2.37}, "dipole_e_Å": -0.17}]}, "notes_on_the_results": {"doubts": ["In the surface with 1 py on its Cu atom two Cu atoms are only 2.72 Å apart, against 3.34 at the start, so they may have bonded.", "In the surface with 2 py on its Cu atom the ligands come within 2.9 Å of their periodic images, so its energy is that of a crowded layer.", "In the surface with 2 py on its Cu atom two Cu atoms are only 2.51 Å apart, against 3.34 at the start, so they may have bonded.", "In the surface without its Cu atom and 1 I two Cu atoms are only 2.52 Å apart, against 3.34 at the start, so they may have bonded.", "Against the bulk crystal the vacancy costs 1.03 eV in r²SCAN+rVV10 but 1.61 in HSE06-D3(BJ), so its form may be peculiar to the former."]}, "run_times": ["r²SCAN+rVV10 relaxation in our DFT code, with the learned potential PET-MAD choosing the steps, 13 runs (46 to 70 atoms): 52 to 956 s each on 16 vCPUs (AMD EPYC, Intel Xeon).", "r²SCAN+rVV10 single point in our DFT code, with a search for lower electronic states, 13 runs (46 to 70 atoms): 168 to 1,034 s each on 16 vCPUs (AMD EPYC, AMD EPYC 9755, Intel Xeon, Intel Xeon 6975P-C).", "search for low forms with the learned potential PET-MAD and D3(BJ), 7 runs (46 to 70 atoms): 577 to 2,240 s each on 16 vCPUs (AMD EPYC, Intel Xeon).", "search for low forms with the learned potential PET-MAD and D3(BJ) (48 atoms): 972 s on 32 vCPUs (AMD EPYC).", "rev-vdW-DF2 single point in our DFT code, with a search for lower electronic states, 5 runs (46 to 70 atoms): 75 to 285 s each on 16 vCPUs (AMD EPYC, Intel Xeon).", "RPBE single point in our DFT code, with a search for lower electronic states, 5 runs (46 to 70 atoms): 69 to 257 s each on 16 vCPUs (AMD EPYC, Intel Xeon).", "HSE06-D3(BJ) single point in our DFT code, with a search for lower electronic states, 3 runs (46 to 59 atoms): 32 to 37 s each on one H200.", "ωB97M-V single point in our DFT code, with a search for lower electronic states, 4 runs (46 to 59 atoms): 91 to 107 s each on one H200.", "a run of our DFT code that needed more memory, 2 runs (70 atoms): 572 to 2,425 s each on 16 vCPUs (AMD EPYC 9755, Intel Xeon 6975P-C).", "HSE06-D3(BJ) single point in our DFT code, with a search for lower electronic states, 2 runs (46 to 70 atoms): 32 to 38 s each on one H100.", "ωB97M-V single point in our DFT code, with a search for lower electronic states (70 atoms): 121 s on one H100.", "search for a molecule's low forms with the learned potential OrbMol-v2, 3 runs (2 to 24 atoms): 12 to 119 s each on 8 vCPUs (AMD EPYC, Intel Xeon).", "r²SCAN+rVV10 relaxation of a molecule in our DFT code, with the learned potential OrbMol-v2 choosing the steps, 3 runs (2 to 24 atoms): 15 to 208 s each on 16 vCPUs (AMD EPYC).", "r²SCAN+rVV10 single point of a molecule in our DFT code, with a search for lower electronic states, 2 runs (2 to 11 atoms): 42 to 74 s each on 8 vCPUs (AMD EPYC).", "rev-vdW-DF2 single point of a molecule in our DFT code, with a search for lower electronic states, 2 runs (2 to 11 atoms): 19 to 30 s each on 8 vCPUs (AMD EPYC).", "RPBE single point of a molecule in our DFT code, with a search for lower electronic states, 2 runs (2 to 11 atoms): 14 to 16 s each on 8 vCPUs (AMD EPYC).", "HSE06-D3(BJ) single point of a molecule in our DFT code, with a search for lower electronic states, 2 runs (2 to 11 atoms): 29 to 37 s each on 8 vCPUs (AMD EPYC).", "ωB97M-V single point of a molecule in our DFT code, with a search for lower electronic states, 2 runs (2 to 11 atoms): 92 to 99 s each on 8 vCPUs (AMD EPYC).", "r²SCAN+rVV10 single point of a molecule in our DFT code, with a search for lower electronic states (24 atoms): 174 s on 16 vCPUs (AMD EPYC 9755).", "rev-vdW-DF2 single point of a molecule in our DFT code, with a search for lower electronic states (24 atoms): 114 s on 16 vCPUs (Intel Xeon).", "RPBE single point of a molecule in our DFT code, with a search for lower electronic states (24 atoms): 36 s on 16 vCPUs (Intel Xeon).", "HSE06-D3(BJ) single point of a molecule in our DFT code, with a search for lower electronic states (24 atoms): 166 s on 16 vCPUs (Intel Xeon).", "ωB97M-V single point of a molecule in our DFT code, with a search for lower electronic states (24 atoms): 883 s on 16 vCPUs (Intel Xeon).", "r²SCAN+rVV10 single point of the bulk crystal in our DFT code, with a search for lower electronic states (2 atoms): 5 s on 16 vCPUs (AMD EPYC).", "rev-vdW-DF2 single point of the bulk crystal in our DFT code, with a search for lower electronic states (2 atoms): 4 s on 16 vCPUs (AMD EPYC).", "RPBE single point of the bulk crystal in our DFT code, with a search for lower electronic states (2 atoms): 4 s on 16 vCPUs (AMD EPYC).", "HSE06-D3(BJ) single point of the bulk crystal in our DFT code, with a search for lower electronic states (2 atoms): 12 s on one H200.", "ωB97M-V single point of the bulk crystal in our DFT code, with a search for lower electronic states (2 atoms): 19 s on one H200."]}